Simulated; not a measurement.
{"material": "HfO2 with Se on 3.12% of the anion sites, stress-free", "series": ["Fluorite oxides with 2 Se on anion sites, in a cell of 32 formula units, stress-free: the host changes", "HfO2 with n Se on anion sites, in a cell of 32 formula units, stress-free: the number n changes"], "method": "Plane-wave PAW DFT in our DFT code, with static nuclei, in a neutral periodic cell of 32 formula units, Hf32O62Se2. Structures were searched with the learned potential PET-MAD, which also proposed the steps, and relaxed on r²SCAN+rVV10's forces at the k-point (¼, ¼, ¼). Values in r²SCAN, PBEsol and LDA are each relaxed again in that functional, on its own lattice, and HSE06's are single points on the r²SCAN+rVV10 structures. Energies, gaps and charges are taken on four k-points that include Γ, after a search for lower electronic states, which also tries spin in the main method, and in the others if the gap is narrow. A gap is between the last filled and the first empty level there, a defect's included. The smooth cutoff is centred at 570 eV, or 510 eV in HSE06. The cell's edges are free and its angles held, but for the monoclinic phase's own. The polar phase's long axis is a, its polar and spacer layers alternate along b, and its polar axis is c. Space groups are those of the pure oxides. Each phase was tested for a plateau by relaxing its atoms further, towards 0.001 eV/Å, and then its cell if they moved, and any fall of over 0.5 meV per formula unit was kept. Coordinations are Hoppe's effective ones, with their weighted bond lengths. PET-MAD tried each compensating vacancy or guest anion on each site in turn, separately in each stress-free phase. The search for the tetragonal phase leans against forms in which Hf and Zr lose their eighth bond, and of two searches for a sevenfold phase, one that keeps it whole is preferred to one that half collapses. Two cells' levels are lined up by the mean electrostatic potential at their O atoms. There is no vibrational, surface or interface energy.", "known_errors": ["The checks against measurements give mean differences, for r²SCAN+rVV10 unless another method is named. Our marks were set beforehand. A value's is in brackets, and changes between compositions or stresses have to be within 50% of their size, with 80% going the right way.", "The polar phase's lattice constants, against measured ones of HfO2 with Ce, Y or Zr and of ZrO2: 0.6% off on 16 values (mark 1%). This met our marks.", "The HSE06 gap, against a film of Hf0.5Zr0.5O2: 6% too high on 1 value (mark 10%). This met our marks.", "The tetragonal phase's energy over the monoclinic's at 0 K, against the heats of that change in hot HfO2 and ZrO2: 28% too high on 2 values (mark 30%); the change is 98% off. This missed our marks.", "Whether the dopants with which one lab found a high remanent polarisation (Y, La, Sr, Ba, Nd, Sm and Er) favour polar over monoclinic HfO2, at 6.25%, more than those with a low one (Al, Ga, In, Mg, Co and Ni): 42 of 42 pairs go the right way. This met our marks. The order within either group wasn't tested.", "Which way HfO2's phases move with more Y, Sr, Ba, Mg or Ce, against experiment: 5 of 6 go the right way. This met our marks. The wrong one is Mg's.", "Other dopants weren't checked, nor the effects of vacancies or strain.", "VASP's r²SCAN+rVV10 differs by 6% on 23 energies (of 36 meV per formula unit on average).", "In undoped crystals, on 33 energies (of 47 meV per formula unit on average), the differences from the RPA are 6% for r²SCAN+rVV10, 33% for r²SCAN, 13% for PBEsol, 35% for LDA and 50% for HSE06.", "A doped cell's stress-free phases are searched twice, the second time harder. So a lower form may remain.", "Another quasi-random arrangement of the dopants changed 84 energies between phases by 24% on average, and 28 meV per formula unit at most."], "doubts": ["Some of these results are doubtful; see the notes after them."], "energy_over_the_polar_phase_meV_per_formula_unit": {"monoclinic (P2₁/c)": {"r²SCAN+rVV10": -56.1, "r²SCAN": -70.1, "PBEsol": -67.6, "LDA": -59.3, "HSE06": -76.7, "methods_agree_on_the_sign": "yes"}, "antipolar orthorhombic (Pbca)": {"r²SCAN+rVV10": -23.3, "r²SCAN": -20.8, "PBEsol": -21.2, "LDA": -22.7, "HSE06": -19.6, "methods_agree_on_the_sign": "yes"}, "tetragonal (P4₂/nmc)": {"r²SCAN+rVV10": 45.3, "r²SCAN": 33.2, "PBEsol": 37.7, "LDA": 44.2, "HSE06": 32.6, "methods_agree_on_the_sign": "yes"}, "non-polar orthorhombic (Pbcn)": {"r²SCAN+rVV10": 15.7, "r²SCAN": -29.8, "PBEsol": 16.7, "LDA": 72.1, "HSE06": -53.3, "methods_agree_on_the_sign": "no"}}, "lowest_of_these": {"r²SCAN+rVV10": "monoclinic", "r²SCAN": "monoclinic", "PBEsol": "monoclinic", "LDA": "monoclinic", "HSE06": "monoclinic"}, "changes": {"from": "HfO2, stress-free", "the monoclinic (P2₁/c) phase's energy over the polar phase's, in meV per formula unit": {"r²SCAN+rVV10": -11.9, "r²SCAN": -8.4, "PBEsol": -6.8, "LDA": -9.7, "HSE06": -7.4, "methods_agree_on_the_sign": "yes"}, "the antipolar orthorhombic (Pbca) phase's energy over the polar phase's, in meV per formula unit": {"r²SCAN+rVV10": -3.5, "r²SCAN": -4.8, "PBEsol": -4.5, "LDA": -4.1, "HSE06": -6.2, "methods_agree_on_the_sign": "yes"}, "the tetragonal (P4₂/nmc) phase's energy over the polar phase's, in meV per formula unit": {"r²SCAN+rVV10": -36.0, "r²SCAN": -49.5, "PBEsol": -37.6, "LDA": -24.1, "HSE06": -44.6, "methods_agree_on_the_sign": "yes"}, "the non-polar orthorhombic (Pbcn) phase's energy over the polar phase's, in meV per formula unit": {"r²SCAN+rVV10": -50.2, "r²SCAN": -50.2, "PBEsol": -45.9, "LDA": -50.9, "HSE06": -49.2, "methods_agree_on_the_sign": "yes"}, "the polar phase's gap, in eV": {"r²SCAN+rVV10": -2.19, "r²SCAN": -2.17, "PBEsol": -2.06, "LDA": -2.15, "HSE06": -2.57, "methods_agree_on_the_sign": "yes"}, "the polar phase's last filled and first empty levels, in eV": {"HSE06": [2.3, -0.27]}}, "phases": {"polar orthorhombic (Pca2₁)": {"search": "PET-MAD relaxed 203 starts, of which 169 kept this phase, and r²SCAN+rVV10 refined 10.", "r²SCAN+rVV10": {"a_b_c_A": [5.271, 5.064, 5.067], "volume_per_cation_site_A3": 33.82, "by_element": {"Hf": {"coordination": 6.6, "bond_A": 2.139, "bader_charge_e": 2.71}, "O": {"coordination": 3.4, "bond_A": 2.136, "bader_charge_e": -1.36}, "Se": {"coordination": 3.8, "bond_A": 2.577, "bader_charge_e": -1.05}}, "mean_anion_shifts_from_fluorite_A": {"tetragonal_along_a": 0.365, "polar_along_c": 0.334, "antipolar_along_c": 0.339}, "rms_shift_from_the_pure_phase_A": 0.17}, "r²SCAN": {"a_b_c_A": [5.285, 5.079, 5.085]}, "PBEsol": {"a_b_c_A": [5.266, 5.065, 5.065]}, "LDA": {"a_b_c_A": [5.222, 5.023, 5.017]}, "gap_eV": {"r²SCAN+rVV10": 2.79, "r²SCAN": 2.81, "PBEsol": 2.32, "LDA": 2.22, "HSE06": 3.57}, "lowest_sites_found": [{"what": "Se", "bonded_sites": ["Hf", "Hf", "Hf"]}, {"what": "Se", "bonded_sites": ["Hf", "Hf", "Hf"]}]}, "monoclinic (P2₁/c)": {"search": "PET-MAD relaxed 171 starts, of which 171 kept this phase, and r²SCAN+rVV10 refined 13.", "r²SCAN+rVV10": {"a_b_c_A": [5.224, 5.121, 5.252], "angles_deg": [90.0, 90.0, 98.7], "volume_per_cation_site_A3": 34.72, "by_element": {"Hf": {"coordination": 6.6, "bond_A": 2.137, "bader_charge_e": 2.7}, "O": {"coordination": 3.4, "bond_A": 2.135, "bader_charge_e": -1.36}, "Se": {"coordination": 3.4, "bond_A": 2.561, "bader_charge_e": -1.06}}}, "r²SCAN": {"a_b_c_A": [5.259, 5.146, 5.255], "angles_deg": [90.0, 90.0, 98.9]}, "PBEsol": {"a_b_c_A": [5.234, 5.125, 5.247], "angles_deg": [90.0, 90.0, 99.0]}, "LDA": {"a_b_c_A": [5.177, 5.075, 5.21], "angles_deg": [90.0, 90.0, 98.9]}, "gap_eV": {"r²SCAN+rVV10": 3.3, "r²SCAN": 3.26, "PBEsol": 2.74, "LDA": 2.68, "HSE06": 4.12}, "last_filled_and_first_empty_levels'_shifts_from_the_polar_phase_eV": {"HSE06": [-0.66, -0.11]}, "lowest_sites_found": [{"what": "Se", "bonded_sites": ["Hf", "Hf", "Hf"]}, {"what": "Se", "bonded_sites": ["Hf", "Hf", "Hf"]}]}, "antipolar orthorhombic (Pbca)": {"search": "PET-MAD relaxed 171 starts, of which 171 kept this phase, and r²SCAN+rVV10 refined 14.", "r²SCAN+rVV10": {"a_b_c_A": [5.264, 5.039, 5.077], "volume_per_cation_site_A3": 33.67, "by_element": {"Hf": {"coordination": 6.6, "bond_A": 2.141, "bader_charge_e": 2.71}, "O": {"coordination": 3.4, "bond_A": 2.138, "bader_charge_e": -1.36}, "Se": {"coordination": 3.8, "bond_A": 2.571, "bader_charge_e": -1.04}}}, "r²SCAN": {"a_b_c_A": [5.274, 5.055, 5.094]}, "PBEsol": {"a_b_c_A": [5.261, 5.038, 5.075]}, "LDA": {"a_b_c_A": [5.219, 4.995, 5.028]}, "gap_eV": {"r²SCAN+rVV10": 2.65, "r²SCAN": 2.67, "PBEsol": 2.18, "LDA": 2.06, "HSE06": 3.42}, "last_filled_and_first_empty_levels'_shifts_from_the_polar_phase_eV": {"HSE06": [0.0, -0.15]}, "lowest_sites_found": [{"what": "Se", "bonded_sites": ["Hf", "Hf", "Hf"]}, {"what": "Se", "bonded_sites": ["Hf", "Hf", "Hf"]}]}, "tetragonal (P4₂/nmc)": {"search": "PET-MAD relaxed 387 starts, of which 174 kept this phase, and r²SCAN+rVV10 refined 16.", "r²SCAN+rVV10": {"a_b_c_A": [5.264, 5.102, 5.124], "volume_per_cation_site_A3": 34.4, "by_element": {"Hf": {"coordination": 6.2, "bond_A": 2.127, "bader_charge_e": 2.71}, "O": {"coordination": 3.2, "bond_A": 2.128, "bader_charge_e": -1.36}, "Se": {"coordination": 3.9, "bond_A": 2.631, "bader_charge_e": -1.06}}, "rms_shift_from_the_pure_phase_A": 0.36, "share_of_Hf_and_Zr_with_eight_bonds_of_those_that_vacancies_allow": 0.38}, "r²SCAN": {"a_b_c_A": [5.318, 5.127, 5.133]}, "PBEsol": {"a_b_c_A": [5.268, 5.106, 5.128]}, "LDA": {"a_b_c_A": [5.192, 5.059, 5.082]}, "gap_eV": {"r²SCAN+rVV10": 3.25, "r²SCAN": 3.24, "PBEsol": 2.69, "LDA": 2.6, "HSE06": 4.05}, "last_filled_and_first_empty_levels'_shifts_from_the_polar_phase_eV": {"HSE06": [-0.47, 0.01]}, "lowest_sites_found": [{"what": "Se", "bonded_sites": ["Hf", "Hf", "Hf", "Hf"]}, {"what": "Se", "bonded_sites": ["Hf", "Hf", "Hf", "Hf"]}]}, "non-polar orthorhombic (Pbcn)": {"search": "PET-MAD relaxed 171 starts, of which 171 kept this phase, and r²SCAN+rVV10 refined 18.", "r²SCAN+rVV10": {"a_b_c_A": [5.726, 4.962, 5.229], "volume_per_cation_site_A3": 37.14, "by_element": {"Hf": {"coordination": 5.6, "bond_A": 2.086, "bader_charge_e": 2.72}, "O": {"coordination": 2.9, "bond_A": 2.086, "bader_charge_e": -1.37}, "Se": {"coordination": 3.8, "bond_A": 2.6, "bader_charge_e": -1.08}}}, "r²SCAN": {"a_b_c_A": [5.756, 4.965, 5.247]}, "PBEsol": {"a_b_c_A": [5.726, 4.964, 5.225]}, "LDA": {"a_b_c_A": [5.648, 4.941, 5.172]}, "gap_eV": {"r²SCAN+rVV10": 3.2, "r²SCAN": 3.19, "PBEsol": 2.66, "LDA": 2.62, "HSE06": 4.0}, "last_filled_and_first_empty_levels'_shifts_from_the_polar_phase_eV": {"HSE06": [-0.24, 0.19]}, "lowest_sites_found": [{"what": "Se", "bonded_sites": ["Hf", "Hf", "Hf"]}, {"what": "Se", "bonded_sites": ["Hf", "Hf", "Hf"]}]}}, "r²SCAN+rVV10_structure_of_the_polar_phase": {"cell_A": [[10.543, 0.0, 0.0], [0.0, 10.129, 0.0], [0.0, 0.0, 10.135]], "fractional_positions": {"Hf": "0.0147 0.0042 0.9976; 0.0174 0.0057 0.5057; 0.9744 0.2052 0.2555; 0.9808 0.2425 0.7496; 0.0123 0.5171 0.9824; 0.0175 0.5046 0.5006; 0.9767 0.7441 0.2488; 0.9817 0.7408 0.7448; 0.2364 0.0087 0.2524; 0.2326 0.0123 0.7463; 0.2600 0.2364 0.9874; 0.2701 0.2460 0.4990; 0.2389 0.5712 0.2518; 0.2311 0.5063 0.7429; 0.2682 0.7457 0.9911; 0.2683 0.7483 0.5098; 0.5144 0.0103 0.9981; 0.5165 0.0072 0.5046; 0.5035 0.2298 0.2558; 0.4833 0.2406 0.7500; 0.5150 0.5049 0.0024; 0.5179 0.5063 0.5039; 0.4918 0.7441 0.2553; 0.4845 0.7385 0.7521; 0.7307 0.0010 0.2506; 0.7335 0.0074 0.7536; 0.7656 0.2414 0.0015; 0.7669 0.2402 0.5072; 0.7366 0.5043 0.2498; 0.7318 0.5066 0.7505; 0.7620 0.7392 0.9979; 0.7652 0.7392 0.5010", "O": "0.1247 0.1394 0.1200; 0.1169 0.1394 0.3768; 0.1320 0.1493 0.6245; 0.1145 0.1432 0.8714; 0.1940 0.4283 0.4837; 0.0543 0.4197 0.6987; 0.1797 0.4110 0.9325; 0.1256 0.6659 0.1129; 0.1219 0.6688 0.3793; 0.1285 0.6493 0.6243; 0.1196 0.6491 0.8680; 0.0614 0.9155 0.1899; 0.1899 0.9181 0.4426; 0.0659 0.9121 0.6847; 0.1846 0.9144 0.9328; 0.3815 0.1017 0.1227; 0.3770 0.0968 0.3749; 0.3808 0.1041 0.6245; 0.3673 0.1016 0.8718; 0.4481 0.3287 0.4530; 0.3138 0.3317 0.6947; 0.4317 0.3358 0.9360; 0.3877 0.6161 0.1226; 0.3745 0.6116 0.3829; 0.3833 0.6051 0.6279; 0.3651 0.6022 0.8747; 0.3112 0.8320 0.1931; 0.4373 0.8381 0.4385; 0.3156 0.8388 0.6899; 0.4353 0.8390 0.9328; 0.6321 0.1381 0.1251; 0.6253 0.1384 0.3816; 0.6320 0.1418 0.6296; 0.6160 0.1461 0.8774; 0.5669 0.4075 0.1837; 0.6885 0.4094 0.4343; 0.5642 0.4122 0.6878; 0.6833 0.4115 0.9360; 0.6325 0.6424 0.1271; 0.6184 0.6387 0.3756; 0.6324 0.6433 0.6266; 0.6153 0.6425 0.8769; 0.5630 0.9109 0.1807; 0.6797 0.9030 0.4276; 0.5660 0.9085 0.6849; 0.6831 0.9118 0.9331; 0.8749 0.0907 0.1229; 0.8646 0.0946 0.3798; 0.8816 0.1015 0.6291; 0.8672 0.1060 0.8770; 0.8050 0.3205 0.1899; 0.9371 0.3238 0.4595; 0.8084 0.3338 0.6915; 0.9311 0.3404 0.9360; 0.8749 0.6106 0.1135; 0.8626 0.6113 0.3742; 0.8806 0.6024 0.6222; 0.8652 0.6071 0.8684; 0.8117 0.8357 0.1818; 0.9325 0.8402 0.4340; 0.8151 0.8390 0.6815; 0.9325 0.8364 0.9306", "Se": "0.0346 0.4391 0.2276; 0.2923 0.3352 0.2219"}}, "notes_on_the_results": {"doubts": ["The cell that is listed as tetragonal is so only on average. It has distorted with the cell's own period, and only 38% of the Hf and Zr that could have eight bonds keep them. An undistorted tetragonal phase would lie higher."]}, "run_times": ["one phase's search with PET-MAD, and its r²SCAN+rVV10 relaxations in our DFT code, 10 runs (96 atoms): 1,057 to 5,014 s each on 8 vCPUs (AMD EPYC, Intel Xeon).", "tighter r²SCAN+rVV10 relaxations of the phases in our DFT code, 5 runs (96 atoms): 62 to 254 s each on 8 vCPUs (AMD EPYC, Intel Xeon).", "r²SCAN+rVV10 single points in our DFT code, with a search for lower electronic states and Bader charges (96 atoms): 2,723 s on 8 vCPUs (AMD EPYC 9755).", "the phases, bands and saddle relaxed again in r²SCAN, in our DFT code, with steps from PET-MAD (96 atoms): 4,599 s on 8 vCPUs (AMD EPYC 9755).", "tighter r²SCAN relaxations of the phases in our DFT code (96 atoms): 382 s on 8 vCPUs (AMD EPYC 9755).", "r²SCAN single points in our DFT code, with a search for lower electronic states (96 atoms): 940 s on 8 vCPUs (AMD EPYC 9755).", "the phases, bands and saddle relaxed again in PBEsol, in our DFT code, with steps from PET-MAD (96 atoms): 2,533 s on 8 vCPUs (AMD EPYC 9755).", "tighter PBEsol relaxations of the phases in our DFT code (96 atoms): 240 s on 8 vCPUs (AMD EPYC 9755).", "PBEsol single points in our DFT code, with a search for lower electronic states (96 atoms): 246 s on 8 vCPUs (AMD EPYC 9755).", "the phases, bands and saddle relaxed again in LDA, in our DFT code, with steps from PET-MAD (96 atoms): 3,174 s on 8 vCPUs (AMD EPYC 9755).", "tighter LDA relaxations of the phases in our DFT code (96 atoms): 205 s on 8 vCPUs (AMD EPYC 9755).", "LDA single points in our DFT code, with a search for lower electronic states (96 atoms): 292 s on 8 vCPUs (AMD EPYC 9755).", "HSE06 single points in our DFT code, with a search for lower electronic states, 3 runs (96 atoms): 14 to 99 s each on one H100."]}